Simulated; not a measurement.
{"conductor": "Ir (fcc)", "boundary": "Σ5 (430)/(100)[001] asymmetric tilt boundary", "disorientation_deg": 36.9, "series": ["The resistance of grain boundaries in Ir (fcc): the misorientation of the (310) twin, on other planes through [001]", "The resistance of the Σ5 (430)/(100)[001] asymmetric tilt boundary in cubic conductors"], "method": "Landauer transmission at zero bias between two semi-infinite perfect crystals, from plane-wave PAW DFT in our DFT code, in r²SCAN, PBEsol, LAK (the meta-GGA of Lebeda, Aschebrock and Kümmel) and PBEsol+SOC (with spin–orbit coupling), all on one structure. The junction's potential comes from a slab of 133 atoms, with about 15 Å or more of each crystal, k-points that span 38 Å or more, a Gaussian smearing of 0.1 eV and no search for lower electronic states. The program then solved that slab again with Fermi–Dirac occupations at 300 K, on k-points that it chose for an error of 1% in the resistance (357 inequivalent ones in r²SCAN, where the table of runs counts the first run's). Each crystal's potential comes from a bulk run of its own. The plane waves fade out smoothly around 570 eV in r²SCAN, 330 eV in PBEsol, 570 eV in LAK and 330 eV in PBEsol+SOC. The conductance per area, G, is averaged over the electrons' energies at 300 K, with the atoms at rest, and is summed over 404 inequivalent k-points in r²SCAN, which the program refined. With G₁ and G₂ the perfect crystals' ballistic conductances, the specific resistance is 1/G − (1/G₁ + 1/G₂)/2, a formula that takes the arriving electrons' directions to be randomised. 1 fΩ m² is 10⁻¹⁵ Ω m².", "structure_found_by": "The clean boundary is flat, ordered and at 0 K. 1,002 trials on interatomic potentials, ranked by the learned potential PET-MAD, proposed its forms. r²SCAN relaxed the best in a periodic bicrystal, whose boundaries are about 14 Å apart, and this is the lowest that ended soundly, or the simplest that ties with it. It was then set between two perfect crystals at r²SCAN's lattice, which were held at the offset of that bicrystal's grains, and r²SCAN relaxed the 21 Å between them again, in a slab with about 7 Å or more of each.", "tests": "On 15 ordered grain boundaries in 11 conductors, 25 Å of each crystal in the slab changed the resistance by at most 0.5%. Relaxing a region about 10 Å thicker around each of those boundaries changed its resistance by at most 2%. As a second code, SIESTA with TBtrans repeated 200 of our smaller ordered boundaries in PBEsol, on the same structures and by the same formula. Of those, 95 had a guest, and 183 were drawn at random. It gave no result on 2 more. Our DFT code's whole resistance differed from SIESTA's by a median 1.3%, and by at most 20%.", "lab_check": "This method missed its lab check. As a share of what measured polycrystals show for each boundary crossed, which is itself uncertain by up to twofold, the median resistance of clean coincidence boundaries was about 90% in Al, 20% in Cu and 20% in Ni. Against less certain measurements it was about 50% in Au and 80% in Mo. Aluminium's coherent twin resisted 9 times as much as in its one measurement, in each of two programs. Earlier studies by this method missed too, as real boundaries in bulk metals resisted more than the calculated ones.", "doubts": ["Some of these results are doubtful; see the notes after them."], "results": {"r²SCAN": {"specific_resistance_fOhm_m2": 0.75, "conductance_per_fOhm_m2": 0.8044, "perfect_crystal's_ballistic_conductance_per_fOhm_m2": 2.03, "percent_of_channels_reflected": 60.3, "percent_that_must_reflect_for_want_of_a_channel_at_the_same_wavevector_of_this_cell": 6.0, "program's_estimate_of_the_k_sum's_error_in_the_conductance_percent": 0.7}, "PBEsol": {"specific_resistance_fOhm_m2": 0.743, "conductance_per_fOhm_m2": 0.8115, "perfect_crystal's_ballistic_conductance_per_fOhm_m2": 2.04, "percent_of_channels_reflected": 60.3, "percent_that_must_reflect_for_want_of_a_channel_at_the_same_wavevector_of_this_cell": 6.0, "program's_estimate_of_the_k_sum's_error_in_the_conductance_percent": 0.8}, "LAK": {"specific_resistance_fOhm_m2": 0.783, "conductance_per_fOhm_m2": 0.7788, "perfect_crystal's_ballistic_conductance_per_fOhm_m2": {"lower grain": 2.0, "upper grain": 1.99}, "percent_of_channels_reflected": {"lower grain": 61.1, "upper grain": 60.9}, "percent_that_must_reflect_for_want_of_a_channel_at_the_same_wavevector_of_this_cell": {"lower grain": 6.0, "upper grain": 6.0}, "program's_estimate_of_the_k_sum's_error_in_the_conductance_percent": 0.6}, "PBEsol+SOC": {"specific_resistance_fOhm_m2": 0.771, "conductance_per_fOhm_m2": 0.776, "perfect_crystal's_ballistic_conductance_per_fOhm_m2": {"lower grain": 1.94, "upper grain": 1.92}, "percent_of_channels_reflected": {"lower grain": 60.0, "upper grain": 59.6}, "percent_that_must_reflect_for_want_of_a_channel_at_the_same_wavevector_of_this_cell": {"lower grain": 7.0, "upper grain": 6.0}, "program's_estimate_of_the_k_sum's_error_in_the_conductance_percent": 0.7}}, "range_across_methods_as_percent_of_their_mean": 5.2, "resistivity_that_one_such_boundary_across_a_line_every_10_nm_would_add_uOhm_cm": {"r²SCAN": 7.5, "PBEsol": 7.43, "LAK": 7.83, "PBEsol+SOC": 7.71}, "copper_calculated_likewise": {"boundary": "Σ5 (430)/(100)[001] asymmetric tilt boundary", "specific_resistance_fOhm_m2": {"r²SCAN": 0.213, "PBEsol": 0.213, "LAK": 0.219}, "this_boundary's_over_that": {"r²SCAN": 3.5, "PBEsol": 3.5, "LAK": 3.6}}, "the_boundary": {"about": "In r²SCAN, for the clean boundary in the periodic bicrystal. A bond joins atoms within 3.28 Å. An atom is disturbed if its neighbours lie, as a root mean square, over a tenth of the shortest bond from their places in either grain.", "lattice_constants_A": [3.845, 3.845, 3.845], "energy_J_m2": 1.814, "excess_volume_A3_per_A2": 0.43, "repeat's_area_A2": 37.0, "the_boundary's_plane_is": "no mirror or glide plane", "disturbed_atoms_per_nm2": 35.2, "net_bonds_missing_per_nm2": 27.1, "shortest_distances_A": {"bicrystal": {"Ir–Ir": 2.45}, "bulk": {"Ir–Ir": 2.72}}}, "its_electrons": {"method": "r²SCAN", "percent_reflected_at_0.15_eV_below_the_Fermi_level_at_it_and_0.15_eV_above": [61, 60, 60], "least_and_most_Bader_charge_e": {"between_the_crystals": {"Ir": [-0.07, 0.04]}, "in_the_lower_crystal": {"Ir": 0.0}}}, "structure": {"repeat_in_the_plane_A": [[3.845, 0.0, 0.0], [1.9225, 9.6125, 0.0]], "lower_crystal": {"fills_the_heights_below_A": 4.218, "vectors_A": [[-3.845, 0.0, 0.0], [1.9225, -9.6125, 0.0], [0.0, 2.6915, 0.3845]], "atoms_A": [["Ir", 0.961, 4.806, 7.486]]}, "atoms_between_A": [["Ir", 0.961, 2.502, 4.407], ["Ir", 4.806, 5.189, 4.797], ["Ir", 4.806, 7.882, 5.164], ["Ir", 2.884, 0.957, 5.567], ["Ir", 2.884, 3.643, 5.96], ["Ir", 2.884, 6.34, 6.341], ["Ir", 2.884, 9.034, 6.717], ["Ir", 0.961, 2.111, 7.085], ["Ir", 0.961, 4.799, 7.484], ["Ir", 4.806, 7.495, 7.849], ["Ir", 2.884, 0.57, 8.269], ["Ir", 2.884, 3.262, 8.644], ["Ir", 2.884, 5.959, 9.021], ["Ir", 2.884, 8.663, 9.423], ["Ir", 0.961, 1.742, 9.775], ["Ir", 0.961, 4.413, 10.189], ["Ir", 4.806, 7.101, 10.522], ["Ir", 2.884, 0.203, 10.966], ["Ir", 2.884, 2.887, 11.358], ["Ir", 2.884, 5.527, 11.701], ["Ir", 2.884, 8.271, 12.122], ["Ir", 0.961, 1.319, 12.424], ["Ir", 0.961, 3.958, 12.867], ["Ir", 4.806, 6.853, 13.096], ["Ir", 4.806, 9.438, 13.708], ["Ir", 2.884, 7.562, 14.775], ["Ir", 2.884, 3.477, 14.849], ["Ir", 0.961, 1.472, 14.922], ["Ir", 4.806, 5.349, 15.025], ["Ir", 4.806, 7.353, 16.727], ["Ir", 2.884, 1.534, 16.736], ["Ir", 0.961, 3.4, 16.779], ["Ir", 2.884, 5.371, 16.79], ["Ir", 2.884, 9.233, 16.787], ["Ir", 4.806, 9.239, 18.654], ["Ir", 2.884, 7.288, 18.671], ["Ir", 4.806, 5.391, 18.673], ["Ir", 2.884, 3.447, 18.689], ["Ir", 0.961, 1.521, 18.708], ["Ir", 2.884, 9.221, 20.585], ["Ir", 4.806, 7.303, 20.599], ["Ir", 0.961, 3.475, 20.605], ["Ir", 2.884, 1.54, 20.611], ["Ir", 2.884, 5.368, 20.615], ["Ir", 2.884, 7.306, 22.523], ["Ir", 4.806, 5.385, 22.535], ["Ir", 2.884, 3.455, 22.532], ["Ir", 0.961, 1.537, 22.527], ["Ir", 4.806, 9.223, 22.533], ["Ir", 2.884, 9.227, 24.45], ["Ir", 4.806, 7.301, 24.449], ["Ir", 2.884, 5.381, 24.446], ["Ir", 0.961, 3.459, 24.45], ["Ir", 2.884, 1.535, 24.448]], "upper_crystal": {"fills_the_heights_above_A": 25.407, "vectors_A": [[-1.9225, -1.9225, 0.0], [1.9225, -1.9225, 0.0], [0.0, 1.9225, 1.9225]], "atoms_A": [["Ir", 2.884, 5.381, 20.601]]}}, "notes_on_the_results": {"doubts": ["In PBEsol+SOC: the program didn't reach its target for the k-points.", "In the transmission's longer slab r²SCAN leaves a force of 0.12 eV/Å on a relaxed atom."]}, "run_times": ["r²SCAN relaxation between two leads, in our DFT code (92 atoms): 16 s on one H200.", "r²SCAN transmission in our DFT code (133 atoms): 3,734 s on one H200.", "PBEsol transmission in our DFT code (133 atoms): 365 s on one H200.", "LAK transmission in our DFT code (133 atoms): 3,795 s on one H200.", "PBEsol+SOC transmission in our DFT code (133 atoms): 3,335 s on one H200."]}